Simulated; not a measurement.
{"material": "amorphous Si₆₅Zn₁₇Al₁₀B₈ oxide", "family": "silicate glasses and oxynitrides", "design": {"base": "Si", "second": "Al", "second_percent": 10, "third": "Zn", "third_percent": 17, "fourth": "B", "fourth_percent": 8, "nitrogen": 0}, "nominal_atomic_percent": {"Al": 3.65, "B": 2.92, "O": 63.5, "Si": 23.72, "Zn": 6.2}, "method": "One cell of this glass, which learned potentials quenched from the melt and DFT then relaxed. One cell's values scatter about the glass's. Springs kept the hot anions from pairing. So fast a quench leaves more disorder than a real glass has, and the composition may really crystallise or unmix. VASP then calculated the cells in r²SCAN+rVV10 at one k-point, without spin. A cell counts as relaxed if no force is over 0.15 eV/Å. A learned potential proposes how the ions follow a strain or a field, and directions in which it slides are pinned. That can leave one cell's modulus a fifth too high. The moduli are Voigt's averages, an upper bound. Neighbours are counted within 1.32 times the cation's usual distance to its three nearest anions, and their means are over the cations. The mean bond length averages each kind of bond's median. The formation energy is from the elements' crystals and molecules, whose runs had their own cutoff and k-meshes, with no correction. The electrons' responses are plain r²SCAN's. The spectrum is of independent electrons on a finer mesh, with the empty bands raised by HSE06's shift. Tauc's line is fitted where α is 30,000 to 200,000 per cm, and no gap is given where it ends well below the cells' lowest transitions. The index is at 633 nm, from ε∞ in a finite field, with that spectrum's dispersion.", "check_against_measurements": {"summary": "Against measurements on dense films and bulk glasses of oxides and oxynitrides, this method's mean error, and its root-mean-square error in a change, were: density 1% low and 5% (45 cases); Young's modulus 18% low and 21% (29 cases); index 1% high and 3% (34 cases); dielectric constant κ 3% low and 37% (76 cases); Tauc gap 13% low and 23% (31 cases, and 1 with no value). Over amorphous materials of all sorts, they were 1% high and 2% for 50 bond lengths, and 1% high and 13% for 53 coordination numbers. No formation energy or thermal conductivity was compared.", "properties": {"density": {"bar": "met", "least_change_taken_as_resolved": "12%"}, "Young's modulus": {"bar": "missed, with an error in a change of 21% (23% among films), against a bar of 11% and 64% for predicting no change", "least_change_taken_as_resolved": "26%"}, "refractive index": {"bar": "missed, with an error in a change of 4.1% among films, against a bar of 3.5% and 19% for predicting no change", "least_change_taken_as_resolved": "7%"}, "dielectric constant κ": {"bar": "missed, with an error in a change of 37% (45% among films), against a bar of 15% and 90% for predicting no change", "least_change_taken_as_resolved": "57%"}, "Tauc gap": {"bar": "missed, with an error in a change of 23%, against a bar of 9% and 39% for predicting no change", "least_change_taken_as_resolved": "26%"}, "mean bond length": {"bar": "missed, with an error in a change of 2.7% among films, against a bar of 2% and 22% for predicting no change", "least_change_taken_as_resolved": "4%"}, "mean coordination number": {"bar": "missed, with an error in a change of 13% (15% among films), against a bar of 10% and 69% for predicting no change", "least_change_taken_as_resolved": "17%"}}}, "atoms_in_the_cell": {"Al": 4, "B": 2, "O": 63, "Si": 24, "Zn": 6}, "density_g_per_cm3": 2.311, "youngs_modulus_gpa": 43.921, "mean_coordination": 3.833, "mean_bond_length_angstrom": 1.672, "formation_energy_ev_per_atom": -2.741, "bulk_modulus_gpa": 24.344, "shear_modulus_gpa": 18.311, "failures": [], "structure_from_the_learned_potential": {"cubic_cell_side_angstrom": 11.672, "positions_angstrom": {"Al": [[1.312, 11.088, 3.61], [9.054, 1.536, 5.593], [11.078, 5.721, 3.339], [5.756, 6.383, 6.222]], "B": [[9.638, 9.669, 9.597], [11.568, 2.284, 6.455]], "O": [[3.956, 1.762, 1.753], [3.532, 3.564, 7.446], [10.349, 8.896, 8.664], [8.12, 0.985, 4.189], [9.904, 4.82, 2.578], [4.586, 6.914, 11.046], [8.622, 0.972, 7.175], [5.709, 3.442, 0.934], [4.439, 11.623, 9.381], [3.215, 7.573, 3.157], [5.077, 6.511, 4.679], [3.362, 8.184, 6.68], [4.491, 1.196, 7.023], [6.964, 0.408, 9.127], [2.767, 7.606, 9.28], [4.713, 5.9, 7.496], [4.881, 5.838, 2.099], [1.648, 1.281, 0.834], [9.273, 10.944, 9.142], [0.481, 4.827, 4.507], [1.477, 11.219, 5.28], [6.004, 8.216, 6.412], [2.52, 3.826, 0.734], [2.016, 6.27, 11.53], [10.535, 7.178, 4.051], [6.416, 1.144, 2.258], [5.728, 3.887, 3.55], [8.384, 2.703, 2.404], [7.264, 5.536, 6.277], [5.245, 2.431, 9.218], [1.014, 1.629, 6.9], [1.863, 2.896, 3.015], [10.954, 2.191, 1.049], [4.406, 9.473, 4.615], [8.803, 0.015, 1.692], [6.135, 3.26, 6.914], [8.505, 4.252, 8.058], [11.273, 3.504, 7.069], [7.628, 10.214, 7.214], [0.179, 0.287, 2.726], [2.077, 5.937, 7.332], [7.836, 7.702, 8.195], [3.05, 5.071, 3.913], [9.354, 9.261, 10.82], [5.688, 1.081, 11.43], [7.435, 5.112, 1.828], [0.964, 5.338, 2.19], [0.067, 4.438, 11.51], [3.261, 5.094, 9.559], [9.205, 3.932, 0.196], [4.814, 10.331, 7.101], [11.336, 11.319, 0.161], [2.479, 10.087, 2.906], [8.458, 8.109, 5.641], [10.342, 6.419, 6.568], [8.328, 3.196, 5.593], [4.882, 9.228, 2.012], [0.943, 8.352, 7.6], [10.761, 1.72, 5.537], [2.461, 11.289, 7.718], [10.578, 2.503, 10.086], [10.807, 8.99, 5.961], [11.653, 10.893, 7.453]], "Si": [[1.211, 0.025, 6.777], [1.381, 4.968, 0.557], [7.586, 8.63, 6.937], [3.432, 5.084, 7.952], [8.128, 11.474, 8.159], [2.504, 2.405, 1.552], [0.112, 0.763, 1.164], [8.745, 4.153, 1.725], [4.851, 2.631, 7.659], [5.932, 4.556, 2.108], [7.553, 4.023, 6.755], [5.63, 0.964, 9.838], [4.087, 6.249, 3.492], [4.027, 11.527, 7.822], [10.624, 3.202, 11.498], [8.041, 1.063, 2.533], [2.305, 7.584, 7.74], [11.328, 9.321, 7.464], [4.587, 9.085, 6.144], [10.026, 7.652, 5.499], [3.749, 9.143, 3.141], [1.676, 4.429, 3.464], [5.456, 1.849, 1.161], [3.209, 6.494, 10.407]], "Zn": [[8.808, 6.188, 7.808], [4.875, 7.926, 0.797], [7.049, 2.817, 4.167], [9.573, 10.684, 0.314], [0.209, 5.215, 6.482], [10.012, 3.174, 8.523]]}}, "structure_relaxed_by_dft": {"cubic_cell_side_angstrom": 11.656, "positions_angstrom": {"Al": [[1.337, 11.084, 3.599], [9.057, 1.546, 5.581], [11.073, 5.694, 3.339], [5.758, 6.406, 6.229]], "B": [[9.632, 9.652, 9.59], [11.559, 2.286, 6.417]], "O": [[3.951, 1.75, 1.747], [3.511, 3.583, 7.388], [10.316, 8.919, 8.604], [8.089, 0.955, 4.217], [9.921, 4.75, 2.602], [4.572, 6.867, 11.027], [8.695, 1.03, 7.214], [5.706, 3.445, 0.949], [4.438, 11.646, 9.367], [3.201, 7.573, 3.178], [5.071, 6.521, 4.691], [3.374, 8.185, 6.665], [4.463, 1.21, 6.999], [6.957, 0.472, 9.081], [2.746, 7.596, 9.264], [4.717, 5.902, 7.499], [4.891, 5.845, 2.114], [1.644, 1.28, 0.814], [9.239, 10.943, 9.189], [0.488, 4.81, 4.519], [1.498, 11.201, 5.266], [6.011, 8.232, 6.414], [2.517, 3.822, 0.745], [1.993, 6.256, 11.513], [10.518, 7.146, 4.049], [6.396, 1.131, 2.264], [5.69, 3.866, 3.566], [8.374, 2.659, 2.418], [7.258, 5.546, 6.258], [5.225, 2.473, 9.179], [1.039, 1.649, 6.859], [1.86, 2.873, 3.018], [10.925, 2.158, 1.037], [4.419, 9.484, 4.605], [8.762, 11.61, 1.718], [6.116, 3.252, 6.85], [8.473, 4.232, 8.045], [11.219, 3.484, 7.049], [7.655, 10.24, 7.203], [0.192, 0.275, 2.712], [2.069, 5.955, 7.298], [7.811, 7.71, 8.208], [3.053, 5.057, 3.899], [9.385, 9.206, 10.808], [5.706, 1.112, 11.402], [7.442, 5.081, 1.885], [0.957, 5.318, 2.195], [0.055, 4.407, 11.498], [3.219, 5.082, 9.527], [9.175, 3.898, 0.212], [4.821, 10.34, 7.097], [11.314, 11.272, 0.158], [2.506, 10.095, 2.886], [8.455, 8.116, 5.654], [10.332, 6.431, 6.585], [8.315, 3.193, 5.568], [4.911, 9.173, 2.014], [0.955, 8.394, 7.565], [10.764, 1.706, 5.488], [2.451, 11.269, 7.712], [10.54, 2.482, 10.054], [10.805, 8.994, 5.917], [11.616, 10.921, 7.419]], "Si": [[1.219, 0.041, 6.758], [1.365, 4.954, 0.56], [7.587, 8.646, 6.947], [3.415, 5.096, 7.923], [8.143, 11.495, 8.164], [2.499, 2.395, 1.552], [0.117, 0.744, 1.147], [8.745, 4.112, 1.753], [4.827, 2.653, 7.614], [5.929, 4.549, 2.133], [7.537, 4.029, 6.726], [5.624, 1.013, 9.808], [4.081, 6.249, 3.505], [4.016, 11.526, 7.811], [10.593, 3.175, 11.471], [8.021, 1.028, 2.554], [2.301, 7.6, 7.717], [11.313, 9.342, 7.419], [4.596, 9.095, 6.135], [10.016, 7.645, 5.491], [3.764, 9.135, 3.136], [1.675, 4.407, 3.469], [5.451, 1.851, 1.162], [3.181, 6.475, 10.387]], "Zn": [[8.786, 6.183, 7.818], [4.874, 7.837, 0.826], [6.985, 2.761, 4.186], [9.555, 10.631, 0.34], [0.192, 5.199, 6.492], [9.91, 3.032, 8.459]]}}, "run_times": ["melt and quench on the learned potential PET-MAD-S 1.6 (with VASP's single points, to correct its pressure), 6 runs (99 to 101 atoms): 5,800 to 11,271 s each on 4 vCPUs (AMD EPYC).", "r²SCAN+rVV10 relaxation in VASP, 6 runs (99 to 101 atoms): 873 to 1,822 s each on 16 vCPUs (AMD EPYC).", "r²SCAN response to a field in VASP, 4 runs (99 to 101 atoms): 1,206 to 2,672 s each on 16 vCPUs (AMD EPYC).", "r²SCAN response to a field in VASP (again, by damped steps, as the Born charges had missed their sum rule) (99 atoms): 1,963 s on 16 vCPUs (AMD EPYC).", "r²SCAN+rVV10 force constants in VASP, 4 runs (99 to 101 atoms): 1,097 to 2,436 s each on 16 vCPUs (AMD EPYC).", "r²SCAN+rVV10 elastic constants in VASP, 6 runs (99 to 101 atoms): 1,746 to 3,073 s each on 16 vCPUs (AMD EPYC).", "HSE06 levels in VASP, 4 runs (99 to 101 atoms): 173 to 394 s each on 16 vCPUs (AMD EPYC).", "r²SCAN optical spectrum in VASP, 4 runs (99 to 101 atoms): 478 to 898 s each on 16 vCPUs (AMD EPYC)."]}